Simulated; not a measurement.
{"formula": "CsCo2Se2", "space_group": "I4/mmm", "property": "band gap and magnetic moments under pressure", "method": {"name": "r²SCAN, from cells of slightly less and more volume with the shape and atoms relaxed, at 0 K", "program": "dft", "known_error": "In our tests of r²SCAN on nine mostly stiff crystals without moments, the gap's dE/d ln V was on average 1.0 eV from the measured one and its dE/dP 7 meV per GPa, though a soft crystal's error per GPa can be many times that, and those tests say nothing of a magnet's slopes."}, "notes": ["The remaining notes are on the crystal's structure and ground state.", "r²SCAN's large moments can open a gap in a chalcogenide or pnictide of Fe, Co or Ni that is really a metal, as FeSe is, though a real gap may also be over twice as wide.", "r²SCAN can choose the wrong magnetic order, or give one to a crystal that really has none.", "r²SCAN puts the magnetic metals Cr, Fe and Co too low in energy beside many of their compounds, so this crystal's energy above the hull may be too high."], "caution": "Some of these results are doubtful; see the notes after them.", "structure": {"cell": {"a": 3.894, "c": 15.404}, "sites": [["Cs", "2a", 0, 0, 0], ["Co", "4d", 0, 0.5, 0.25], ["Se", "4e", 0, 0, 0.3464]], "relaxed_in": "r²SCAN", "starting_structure": "a calculated one from the Materials Project"}, "values": {"gap_slope_with_pressure_meV_per_GPa": 0.9, "gap_slope_with_log_volume_eV": -0.04, "least_direct_gap_slope_with_log_volume_eV": -0.63, "log_moment_slope_with_log_volume": 0.27, "hydrostatic_bulk_modulus_GPa": 39.3}, "ground_state": {"method": "r²SCAN", "program": "dft", "energy_above_hull_meV_per_atom": 68, "band_gap_eV": 0.42, "magnetic_order": "antiferromagnetic"}, "notes_on_the_results": {"notes": ["With 2% less and more volume (steps of 0.02 in ln V), and the shape and atoms relaxed, in the same magnetic order, the pressure changes by +0.83 and −0.75 GPa, which is a bulk modulus of 39.3 GPa. Each 1% of volume changes a by 0.28% and c by 0.44%.", "The r²SCAN gap changes by 0 meV when squeezed and by −1 meV when stretched, so dE/d ln V is −0.04 eV and dE/dP is 0.9 meV per GPa.", "The least direct gap changes by +13 meV when squeezed and by −12 meV when stretched, so its dE/d ln V is −0.63 eV and its dE/dP is 16.0 meV per GPa.", "The integral of the spin density's size, which is 0.94 μB per atom, changes by −0.56% when squeezed and by +0.53% when stretched, so d ln m/d ln V is 0.27.", "A slope of under 1 eV in the volume is within the method's error, so even its sign is unsure.", "The remaining notes are on the crystal's structure and ground state.", "In its magnetic order, a distortion strains the crystal by up to 0.4% and shifts atoms by up to 0.09 Å, which is averaged out in the structure that is given."]}, "run_times": {"this_property": ["r²SCAN relaxation in a fixed cell, 6 runs (20 atoms, 96 k-points, spin-polarised): from 24 s (1 step) to 50 s (3 steps) on 16 vCPUs (AMD EPYC), summing to 3.5 min.", "r²SCAN single point with band energies, 3 runs (20 atoms, 96 k-points, bands at 28 k-points, spin-polarised): 33 to 36 s each on 16 vCPUs (AMD EPYC), summing to 1.7 min.", "Together these used 84 vCPU-minutes."]}}